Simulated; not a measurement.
{"formula": "NaSrScF6", "space_group": "P-31c", "property": "band gap", "method": {"name": "HSE06, without phonons or spin–orbit coupling, but for the values that name the coupling", "program": "dft"}, "notes": ["HSE06's band edges were sought on its k-mesh, at points where the ground state's bands lie at or near their edges, and where its own levels pointed to a narrower gap. So a place that symmetry doesn't fix is usually taken from those bands, and is only rough.", "Coordinates of k are in the reciprocal axes of the conventional cell."], "values": {"band_gap_eV": 9.36, "gap_type": "indirect", "valence_top_at": "near k = (0.33, 0, 0)", "conduction_bottom_at": "Γ", "least_direct_gap_eV": 9.4, "least_direct_gap_at": "Γ", "band_gap_with_spin_orbit_eV": 9.36}, "structure": {"cell": {"a": 5.619, "c": 10.177}, "sites": [["Na", "2c", "1/3", "2/3", 0.25], ["Sr", "2b", 0, 0, 0], ["Sc", "2d", "2/3", "1/3", 0.25], ["F", "12i", 0.0335, 0.3693, 0.6394]], "relaxed_in": "r²SCAN", "starting_structure": "a calculated one from the Alexandria database"}, "ground_state": {"method": "r²SCAN", "program": "dft", "energy_above_hull_meV_per_atom": 33, "band_gap_eV": 7.91, "magnetic_order": "none"}, "notes_on_the_results": {"notes": ["Spin–orbit coupling doesn't change the gap in r²SCAN on this structure, and so is taken not to change HSE06's."], "on_the_method": {"known_error": "In our tests on 19 halides to which it gave over 6 eV, HSE06 was 2 eV narrower than the measured gap on average."}}, "run_times": {"this_property": ["HSE06 single point with band energies (18 atoms, 32 k-points, bands at 3 k-points): 13 s on 16 vCPUs (AMD EPYC).", "r²SCAN+SOC single point with band energies (18 atoms, 48 k-points, with a search for the band edges over many further k-points): 6 s on 16 vCPUs (AMD EPYC).", "Together these used 5.1 vCPU-minutes.", "Of these, the runs added for a study of the band edges with spin–orbit coupling (methods run: r²SCAN+SOC) used 96 vCPU-seconds.", "A calculation may also rest on runs that weren't added for it."]}}